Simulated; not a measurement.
{"formula": "Au12In3Al", "space_group": "P4/mmm", "property": "plasma frequency and Fermi velocity", "method": {"name": "r²SCAN", "program": "The DFT code and BoltzTraP2 26.3.1", "known_error": "In our tests on 28 metals, its plasma frequencies missed the measured ones by 13% in the median and were mostly too high, most of all in the magnets Fe and FeSn, at 1.7 and 2.6 times the measured."}, "notes": ["BoltzTraP2 interpolated the bands from 1224 irreducible k-points. The sums over the Fermi surface are at 300 K, without spin–orbit coupling. The plasma frequency is Drude's, unscreened. All electrons are taken to have one mean free path λ, which isn't calculated. Correlations that make electrons heavier are left out."], "structure": {"cell": {"a": 4.165, "c": 16.607}, "sites": [["Au", "1a", 0, 0, 0], ["Au", "1b", 0, 0, 0.5], ["Au", "2g", 0, 0, 0.2556], ["Au", "4i", 0, 0.5, 0.1275], ["Au", "4i", 0, 0.5, 0.3837], ["In", "1c", 0.5, 0.5, 0], ["In", "2h", 0.5, 0.5, 0.2544], ["Al", "1d", 0.5, 0.5, 0.5]], "relaxed_in": "r²SCAN", "starting_structure": "a calculated one from the Alexandria database"}, "values": {"plasma_frequency_eV": 7.43, "rms_fermi_velocity_1e5_m_per_s": 11.4, "resistivity_times_mean_free_path_1e-16_ohm_m2": 10.6, "lowest_plasma_frequency_eV": 7.32, "highest_plasma_frequency_eV": 7.49, "resistivity_times_mean_free_path_along_best_axis_1e-16_ohm_m2": 10.3, "resistivity_times_mean_free_path_along_worst_axis_1e-16_ohm_m2": 11.1}, "ground_state": {"method": "r²SCAN", "program": "dft", "energy_above_hull_meV_per_atom": 44, "magnetic_order": "none"}, "notes_on_the_results": {"notes": ["The plasma frequency is 7.49 eV in the ab plane and 7.32 along c, with a root mean square of 7.43. On their own k-mesh, these sums have 0.29 states per eV and atom at the Fermi level.", "The resistivity times λ is 10.3 × 10⁻¹⁶ Ω m² in the ab plane and 11.1 along c, with a harmonic mean of 10.6."]}, "run_times": {"this_property": ["r²SCAN single point with band energies, 10 runs (16 atoms, 196 k-points): from 11 s (bands at 40 k-points) to 80 s (bands at 320 k-points) on 16 vCPUs, summing to 8.4 min.", "BoltzTraP2, band interpolation and Boltzmann transport, 5 runs (16 atoms, 8 bands): from 12 s (40 irreducible k-points) to 30 s (1,224 irreducible k-points) on 4 vCPUs (AMD EPYC), summing to 93 s.", "Together these used 2.4 vCPU-hours."]}}